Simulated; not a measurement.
{"formula": "Rh2NiSn", "space_group": "Fm-3m", "property": "plasma frequency and Fermi velocity", "method": {"name": "r²SCAN", "program": "The DFT code and BoltzTraP2 26.3.1", "known_error": "In our tests on 28 metals, its plasma frequencies missed the measured ones by 13% in the median and were mostly too high, most of all in the magnets Fe and FeSn, at 1.7 and 2.6 times the measured."}, "notes": ["BoltzTraP2 interpolated the bands from 1909 irreducible k-points. The sums over the Fermi surface are at 300 K, without spin–orbit coupling, averaged over magnetic domains. The plasma frequency is Drude's, unscreened. All electrons are taken to have one mean free path λ, which isn't calculated. Correlations that make electrons heavier are left out.", "These are the figures of the magnetic order that is given, and can change much with that order.", "The remaining notes are on the crystal's structure and ground state.", "A real form can lie above another if it is made at high pressure or temperature. DFT can also misrank two forms, as r²SCAN puts rutile above anatase, and hcp Co above bcc.", "r²SCAN can give a metal moments that are too large, or that the real one lacks, and can choose the wrong order."], "caution": "The crystal's structure or ground state is in some doubt; see the notes after the results.", "values": {"plasma_frequency_eV": 1.69, "rms_fermi_velocity_1e5_m_per_s": 1.83, "resistivity_times_mean_free_path_1e-16_ohm_m2": 38.1}, "structure": {"cell": {"a": 6.15}, "sites": [["Rh", "8c", 0.25, 0.25, 0.25], ["Ni", "4a", 0, 0, 0], ["Sn", "4b", 0.5, 0.5, 0.5]], "relaxed_in": "r²SCAN", "starting_structure": "a measured one from the Crystallography Open Database"}, "ground_state": {"method": "r²SCAN", "program": "dft", "energy_above_hull_meV_per_atom": 7, "magnetic_order": "antiferromagnetic"}, "notes_on_the_results": {"notes": ["On their own k-mesh, these sums have 0.48 states per eV and atom at the Fermi level.", "The remaining notes are on the crystal's structure and ground state.", "The crystal lies 7 meV per atom above another structure of this formula, one built by analogy with a form of Rh₂FeSn, in space group I4/mmm.", "A non-collinear magnetic order, of which none was calculated, is likely to be lower.", "In its magnetic order, a distortion shifts atoms by up to 0.05 Å, which is averaged out in the structure that is given."]}, "run_times": {"this_property": ["r²SCAN single point with band energies, 5 runs (16 atoms, 432 k-points, spin-polarised): from 2.3 min (bands at 48 k-points) to 9.9 min (bands at 255 k-points) on 4 vCPUs (Intel Xeon), summing to 31 min.", "r²SCAN single point with band energies, 11 runs (16 atoms, 432 k-points, spin-polarised): from 96 s (bands at 318 k-points) to 3.8 min (bands at 319 k-points) on 16 vCPUs (Intel Xeon), summing to 30 min.", "BoltzTraP2, band interpolation and Boltzmann transport, 5 runs (16 atoms, 24 bands): from 8 s (111 irreducible k-points) to 40 s (1,909 irreducible k-points) on 4 vCPUs (AMD EPYC), summing to 81 s.", "Together these used 10 vCPU-hours."]}}